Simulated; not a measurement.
{"formula": "Fe2As3S", "space_group": "Pm", "property": "magnetic moments under pressure", "method": {"name": "r²SCAN, from cells of slightly less and more volume with the shape and atoms relaxed, at 0 K", "program": "dft", "known_error": "In our tests of r²SCAN on three strongly magnetic metals, the net moment's fall with pressure was within 12% of the measured one in two of them, but three times too small in YFe₂, and in 29 crystals whose d ln m/d ln V was 1 or more, another meta-GGA found no magnetic order in half, and typically differed by a factor of two in the rest."}, "notes": ["The remaining notes are on the crystal's structure and ground state.", "r²SCAN can give a metal moments that are too large, or that the real one lacks, and can choose the wrong order."], "structure": {"cell": {"a": 5.038, "b": 3.057, "c": 5.84, "beta": 91.27}, "sites": [["Fe", "1a", 0, 0, 0], ["Fe", "1b", 0.4765, 0.5, 0.4826], ["As", "1a", 0.1668, 0, 0.6281], ["As", "1a", 0.7989, 0, 0.3564], ["As", "1b", 0.6709, 0.5, 0.8546], ["S", "1b", 0.2989, 0.5, 0.1247]], "relaxed_in": "r²SCAN", "starting_structure": "a calculated one from the Open Quantum Materials Database"}, "values": {"log_moment_slope_with_log_volume": 4.77, "hydrostatic_bulk_modulus_GPa": 110}, "ground_state": {"method": "r²SCAN", "program": "dft", "energy_above_hull_meV_per_atom": 26, "magnetic_order": "ferrimagnetic"}, "notes_on_the_results": {"notes": ["With 2% less and more volume (steps of 0.02 in ln V), and the shape and atoms relaxed, in the same magnetic order, the pressure changes by +2.46 and −1.93 GPa, which is a bulk modulus of 110 GPa. Each 1% of volume changes a by 0.09%, b by 0.66% and c by 0.25%, and the angles too.", "The integral of the spin density's size, which is 0.42 μB per atom, changes by −8.46% when squeezed and by +10.62% when stretched, so d ln m/d ln V is 4.77. The net moment changes by +0.034 and −0.059 μB per formula unit."]}, "run_times": {"this_property": ["r²SCAN relaxation in a fixed cell, 9 runs (6 atoms, 924 k-points, spin-polarised): from 32 s (2 steps) to 2.0 min (4 steps) on 16 vCPUs, summing to 9.2 min."]}}